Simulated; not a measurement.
{"formula": "PdSeO3", "space_group": "C2/m", "property": "point defect", "of": {"defect": "C on O's site", "site": ["O", "4i", 0.1136, 0, 0.8655]}, "method": {"name": "HSE06 supercell at one k-point, with the atoms held where r²SCAN+rVV10 left them after a search in PBEsol, and corrected for its size", "program": "VASP 6.6.1, with our DFT code for the band gap and the permittivities, and pydefect 0.10.1 for the correction", "known_error": "Only two deep acceptors' levels were checked, which were 0.06 and 0.13 eV deeper than measured."}, "notes": ["Charges from +2 to −2 were calculated, in a supercell of 50 atoms whose images lie 9.7 Å apart. There, at one mean-value k-point, away from Γ, VASP relaxed 17 defect structures with PBEsol, and then, with r²SCAN+rVV10, the best at each charge that the defect held. A relaxation stops, often at its first step in the second functional, once it is predicted to gain under 4 meV more in the first or 8 meV in the second, and that gain is counted. One that runs out of steps may have up to 50 meV left. The size correction (after Kumagai and Oba) uses a static permittivity of 5.1 to 7.6 by axis. Of two sites it is on the one that is lowest at a charge of −2, by 2.14 eV in PBEsol. Its other charges were started only there, and on another site its levels may differ.", "Only the nearest neighbours are listed, so longer bonds may be left out."], "caution": "Some of these results are doubtful; see the notes after them.", "values": {"host_band_gap_eV": 2.19, "stable_charges": [1, 0, -1], "transition_levels": [{"charges": "+1/0", "above_valence_band_eV": 0.03, "below_conduction_band_eV": 2.16}, {"charges": "0/-1", "above_valence_band_eV": 1.75, "below_conduction_band_eV": 0.44}]}, "structure": {"cell": {"a": 6.582, "b": 7.082, "c": 7.017, "beta": 117.35}, "sites": [["Pd", "4e", 0.25, 0.25, 0], ["Se", "4i", 0.1691, 0, 0.3556], ["O", "4i", 0.1136, 0, 0.8655], ["O", "8j", 0.2244, 0.3083, 0.7096]], "relaxed_in": "r²SCAN+rVV10", "starting_structure": "a calculated one from the Materials Project"}, "ground_state": {"method": "r²SCAN+rVV10", "program": "our DFT code", "energy_above_hull_meV_per_atom": 7, "magnetic_order": "none"}, "notes_on_the_results": {"notes": ["VASP then ran HSE06 on five of the defect's structures and on the perfect cell, with the atoms held. Those are the states that were stable in r²SCAN or might become so, and the hybrid hasn't tested any other charge. The valence-band top is the perfect cell's highest level, moved by r²SCAN's step from its k-point to the true top, and the gap of 2.2 eV is HSE06's by our DFT code.", "As the Fermi level rises through the gap, the defect's charge goes from +1 to 0, then −1. (+1/0) lies 0.03 eV above the valence-band top and 2.16 eV below the conduction-band bottom. (0/−1) lies 1.75 eV above the valence-band top and 0.44 eV below the conduction-band bottom.", "Counting from the valence-band top, the study from r²SCAN+rVV10's energies, in the same gap, has (0/−1) at 1.30 eV.", "At a charge of −1, with one unpaired electron and 64% of the atoms' spin on one Pd and one Se, it has 1 O at 1.21 Å and 2 Pd at 1.94 to 1.97 Å, where O had 1 Se at 1.79 Å and 2 Pd at 2.01 Å (of which 1 Se is now 2.85 Å away), and lies 1.3 Å off the site, and one O atom has moved 2.2 Å off its site. At a charge of 0, it has 1 O at 1.25 Å and 1 Pd at 1.89 Å, where O had 1 Se at 1.79 Å and 2 Pd at 2.01 Å (of which 1 Pd is now 2.42 Å away and 1 Se is now 2.10 Å away), and lies 0.4 Å off the site, and one O atom has moved 1.9 Å towards the defect's site. At a charge of +1, with one unpaired electron and 53% of the atoms' spin on two Pd, it has 1 O at 1.24 Å and 1 Pd at 1.92 Å, where O had 1 Se at 1.79 Å and 2 Pd at 2.01 Å (of which 1 Pd is now 2.39 Å away and 1 Se is now 2.11 Å away), and lies 0.4 Å off the site, and one O atom has moved 1.9 Å towards the defect's site.", "At a charge of +1, HSE06 leaves a force of 2.3 eV/Å, net of any in the perfect cell, on an atom, so that state might gain up to some tenths of an eV by relaxing.", "The level (+1/0) lies so near the valence-band top that the charge +1 may not be stable.", "The remaining notes are on the crystal's structure and ground state.", "In our tests on compounds of Rh, Ir, Pd, Pt or Au with oxygen or a halogen, so narrow a gap in r²SCAN+rVV10 was typically 45 to 65% narrower than HSE06's, which may itself be too wide."]}, "run_times": {"this_property": ["Our DFT code, r²SCAN single point, 2 runs (10 atoms): 7 s (64 k-points) and 10 s (288 k-points) on 4 vCPUs (AMD EPYC).", "Our DFT code, r²SCAN single point with band energies (10 atoms, 144 k-points, bands at 258 k-points): 8 s on 16 vCPUs (AMD EPYC).", "Our DFT code, r²SCAN single point with band energies, 2 runs (10 atoms, 144 k-points): 7 s (bands at 22 k-points) and 11 s (bands at 4 k-points) on 4 vCPUs.", "Our DFT code, HSE06 single point with band energies (10 atoms, 128 k-points, bands at 2 k-points): 52 s on 16 vCPUs (AMD EPYC).", "Our DFT code, r²SCAN DFPT Γ-point phonons, permittivity and Born charges with their ground state (10 atoms, 288 k-points, further k-points of its own for the field's response): 3.7 min on 16 vCPUs (Intel Xeon).", "pydefect, finite-size charge corrections, 27 runs: 2 to 3 s each on 4 vCPUs, summing to 57 s.", "Its runs, timed or not, include those on the perfect crystal, and the semilocal search for the defect's structures."]}}